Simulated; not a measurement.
{"subject": "Segregation of O as an interstitial to the (101) twin boundary of NiSi (MnP type)", "series": ["Guests as interstitials at the (101) twin boundary of NiSi (MnP type), in which the guest changes", "O as an interstitial at the grain boundaries of NiSi (MnP type), in which the boundary changes"], "method": "Plane-wave PAW r²SCAN, at a cutoff of 540 eV, with no spin–orbit coupling, zero-point energy or entropy. The periodic cell has 224 sites and one guest for every 1.01 nm² of the boundary, 10.1 Å from its images. Its size is fixed, and its second boundary, whose atoms are held, is 13.3 Å away. The learned potential PET-MAD proposed forms at the boundary from 66 starts. r²SCAN relaxed 9 of those forms, mostly the likeliest to be lowest. The perfect crystal, in a cell of 96 sites, was searched likewise. One of the forms at the boundary came instead from our search for this guest's hops. Throughout, the perfect crystal included, the guest is an added atom. It may prefer another sort of site, which isn't compared here. The boundary has more symmetry than the whole cell, so some of the forms that were relaxed may be near copies. Only the lowest of any that match is listed. A guest beside a vacancy wasn't tried, and a large one may lie lower there. Relaxations ran to 0.015 eV/Å, looser than the program's default, on 4 k-points with a Gaussian smearing of 0.25 eV. Each energy is a single point on 21 k-points, at a smearing of 0.15 eV, with a search for lower electronic states, extrapolated to no smearing. In those the program solves a few k-points and interpolates to the rest, which isn't its default, and the search's trials take a coarser mesh. The other cells' meshes are about as dense. The other methods are such single points on r²SCAN's lowest structures, scaled to their own volume of NiSi: PBEsol (510 eV, lengths × 0.9978) and RPBE (510 eV, lengths × 1.0162). Neighbours are an element's atoms up to 1.25 times as far as its nearest. A segregation energy is a form's energy less that of the guest's lowest form in the perfect crystal, so a negative one means that the boundary binds it. Whether the guest would dissolve or precipitate isn't tested.", "known_errors": "In our tests on 6 cases in conducting compounds, twice the area moved the lowest segregation energy by 0.03 eV on average (3% of the mean size, and at most 0.05 eV), and the change in the work of separation by 0.02 eV on average (2% of the mean size, and at most 0.03 eV). Harder searches on other potentials found a form over 0.05 eV lower, in the bulk or at the boundary, in 1 of 20 random cases, and on the faces in 1 of 20. The wider cells were of NiAl, RuAl and TiN, the searches were in those, ZrN and TaN, and neither had a silicide or an antisite. An added guest in a conducting compound has many forms. ", "lab_check": "Too few measurements could be compared to pass or fail our segregation energies in conducting compounds. Against the only one, a loosely measured free energy in NiAl, r²SCAN bound the guest too strongly, by 438% of the measured size.", "clean_boundary": {"method": "r²SCAN", "crystal": "MnP type", "disorientation_deg": 85.01, "energy_J_m2": 0.573, "excess_volume_A": 0.15, "work_of_separation_J_m2": 3.5, "roomiest_hole_radius_A": 2.06, "roomiest_hole_radius_in_the_bulk_A": 1.93, "repeat_in_coincidence_cells": 2, "found_by": "A search of 978 trials on interatomic potentials, ranked by the learned PET-MAD, varied the grains' slide, the boundary's number of atoms and its repeat, at the crystal's composition. r²SCAN relaxed the lowest candidates, and this is the lowest of those that ended soundly, or the simplest that ties with it."}, "in_the_perfect_crystal": [{"form": "near a site of Ni, whose atom it has pushed into a hole", "r²SCAN": {"site_without_the_guest": {"neighbours": "6 Si at a mean 2.34 Å and 4 Ni at a mean 2.67 Å", "Voronoi_volume_A3": 11.5}, "guest_to_the_pushed_atom_A": 2.85, "guest_off_that_site_A": 1.17, "guest_to_neighbours_A": {"Si": [1.73, 1.8, 1.8]}, "guest_Voronoi_volume_A3": 10.6, "largest_move_of_the_host_but_for_the_pushed_atom_A": 0.34, "guest_Bader_charge_e": -1.77}}, {"form": "interstitial", "r²SCAN": {"nearest_site_of_the_clean_cell_A": 1.24, "guest_to_neighbours_A": {"Si": [1.64], "Ni": [1.94, 2.02, 2.02]}, "guest_Voronoi_volume_A3": 9.5, "largest_move_of_the_host_A": 0.41, "guest_Bader_charge_e": -1.47, "above_the_lowest_eV": 0.08}}], "at_the_boundary": [{"form": "near a site of Ni, whose atom it has pushed into a hole, 1.3 Å from the plane", "r²SCAN": {"site_without_the_guest": {"neighbours": "6 Si at a mean 2.33 Å and 3 Ni at a mean 2.73 Å", "Voronoi_volume_A3": 11.8}, "guest_to_the_pushed_atom_A": 3.03, "guest_off_that_site_A": 1.11, "guest_to_neighbours_A": {"Si": [1.8, 1.8, 1.8]}, "guest_Voronoi_volume_A3": 12.1, "largest_move_of_the_host_but_for_the_pushed_atom_A": 1.47, "guest_Bader_charge_e": -1.76, "segregation_energy_eV": -1.94}}, {"form": "interstitial, 0.8 Å from the plane", "r²SCAN": {"nearest_site_of_the_clean_cell_A": 1.34, "guest_to_neighbours_A": {"Si": [1.74, 1.75], "Ni": [2.0]}, "guest_Voronoi_volume_A3": 11.6, "largest_move_of_the_host_A": 1.57, "guest_Bader_charge_e": -1.61, "segregation_energy_eV": -1.32}}, {"form": "near a site of Ni, whose atom it has pushed into a hole, 0.7 Å from the plane", "r²SCAN": {"site_without_the_guest": {"neighbours": "5 Si at a mean 2.34 Å and 5 Ni at a mean 2.67 Å", "Voronoi_volume_A3": 12.2}, "guest_to_the_pushed_atom_A": 2.88, "guest_off_that_site_A": 0.87, "guest_to_neighbours_A": {"Si": [1.74, 1.75], "Ni": [2.0]}, "guest_Voronoi_volume_A3": 11.6, "largest_move_of_the_host_but_for_the_pushed_atom_A": 0.83, "guest_Bader_charge_e": -1.61, "segregation_energy_eV": -1.32}}, {"form": "interstitial, 0.6 Å from the plane", "r²SCAN": {"nearest_site_of_the_clean_cell_A": 1.02, "guest_to_neighbours_A": {"Si": [1.66], "Ni": [2.01, 2.01, 2.41]}, "guest_Voronoi_volume_A3": 10.9, "largest_move_of_the_host_A": 0.64, "guest_Bader_charge_e": -1.38, "segregation_energy_eV": -1.12}}, {"form": "on a site of Si, whose atom it has pushed into a hole, 0.3 Å from the plane", "r²SCAN": {"site_without_the_guest": {"neighbours": "7 Ni at a mean 2.35 Å and 9 Si at a mean 3.25 Å", "Voronoi_volume_A3": 12.1}, "guest_to_the_pushed_atom_A": 1.66, "guest_off_that_site_A": 0.42, "guest_to_neighbours_A": {"Si": [1.66], "Ni": [2.0, 2.0, 2.42]}, "guest_Voronoi_volume_A3": 10.9, "largest_move_of_the_host_but_for_the_pushed_atom_A": 0.73, "guest_Bader_charge_e": -1.38, "segregation_energy_eV": -1.12}}, {"form": "interstitial, 1.4 Å from the plane", "r²SCAN": {"nearest_site_of_the_clean_cell_A": 1.46, "guest_to_neighbours_A": {"Si": [1.72, 1.82], "Ni": [1.95, 1.95]}, "guest_Voronoi_volume_A3": 10.2, "largest_move_of_the_host_A": 0.38, "guest_Bader_charge_e": -1.59, "segregation_energy_eV": -1.05}}], "lowest_form": {"segregation_energy_eV": {"r²SCAN": -1.94, "PBEsol": -1.75, "RPBE": -1.71}, "agreement": "The methods agree on the sign. In r²SCAN, PBEsol and RPBE the boundary binds the guest. They span 0.23 eV, or 12% of the largest."}, "cohesion": {"method": "The cell is parted at the weakest cut that was found for the clean boundary (others may be as weak) by 13 Å of vacuum, with a dipole correction, and relaxed. The change in the work of separation is the guest's energy on the faces less that in its lowest form at the boundary (Rice and Wang's measure), so a positive one strengthens it and a negative one embrittles it. This is ideal brittle parting, with no plasticity, and it matters only as far as the guest gathers there. r²SCAN relaxed 5 of the potential's forms on the faces.", "lab_check": "Too few measurements could be compared to pass or fail our changes to cohesion in conducting compounds. r²SCAN had the right sign for 0 of 2 guests that mechanical tests find to strengthen NiAl's boundaries, or for 2 of 2 with the guest left where the cut finds it. No other compound was checked.", "doubts": ["Some of these results are doubtful; see the notes after them."], "with_the_guest_in_its_lowest_form_on_or_just_under_either_face": {"form": "added, 0.8 Å beyond the outermost plane of a face that ends in Ni and Si", "r²SCAN": {"guest_to_neighbours_A": {"Si": [1.68, 1.68]}, "largest_move_of_the_host_A": 0.67, "guest_Bader_charge_e": -1.68, "change_in_work_function_eV": 0.1, "segregation_energy_eV": -3.36}, "change_in_work_of_separation_eV_per_guest": {"r²SCAN": -1.43, "PBEsol": -1.5, "RPBE": -1.6}, "at_this_coverage": {"r²SCAN": {"J_m2": -0.23, "percent_of_the_clean_work": -6.5}}, "agreement": "The methods agree on the sign. In r²SCAN, PBEsol and RPBE it lowers the work of separation of the boundary. They span 0.17 eV, or 11% of the largest."}, "with_the_guest_left_where_that_cut_finds_it": {"form": "added, 0.5 Å beyond the outermost plane of a face that ends in Ni and Si, near a site of Ni, whose atom it has pushed out", "r²SCAN": {"site_without_the_guest": {"neighbours": "5 Si at a mean 2.30 Å and 1 Ni at a mean 2.57 Å"}, "guest_to_the_pushed_atom_A": 2.37, "guest_off_that_site_A": 0.98, "guest_to_neighbours_A": {"Si": [1.72, 1.77], "Ni": [2.37]}, "largest_move_of_the_host_but_for_the_pushed_atom_A": 1.22, "guest_Bader_charge_e": -1.63, "change_in_work_function_eV": 0.04, "segregation_energy_eV": -2.21}, "change_in_work_of_separation_eV_per_guest": {"r²SCAN": -0.28, "PBEsol": -0.37, "RPBE": -0.42}, "at_this_coverage": {"r²SCAN": {"J_m2": -0.04, "percent_of_the_clean_work": -1.3}}, "agreement": "The methods agree on the sign. In r²SCAN, PBEsol and RPBE it lowers the work of this parting, which isn't the easiest. They span 0.14 eV, or 33% of the largest."}, "notes_on_the_results": {"doubts": ["So its faces are metastable, and the value of a guest that disturbs them is unsure by up to about 1.3 eV."]}}, "structure": {"about": "The lowest form at the boundary, relaxed in r²SCAN, in Å, from the guest outwards. The boundary is normal to z.", "cell": [[6.689, 7.559, 0.0], [-6.689, 7.559, 0.0], [0.0, 0.0, 26.658]], "atoms": "O 0.00 0.00 0.00; Si 0.00 1.31 1.23; Si -1.61 -0.66 -0.45; Si 1.62 -0.65 -0.45; Si 0.00 0.01 -2.85; Ni -2.01 -1.50 1.65; Ni 2.02 -1.49 1.65; Ni 0.00 3.02 -0.27; Ni -2.08 2.35 1.02; Ni 2.09 2.35 1.02; Ni 1.50 -2.94 -0.42; Ni -1.50 -2.94 -0.42; Si -1.83 2.48 -1.30; Si 1.83 2.48 -1.30; Ni -1.48 0.86 2.98; Ni 1.48 0.86 2.97; Ni -3.31 0.92 -0.64; Ni 3.31 0.92 -0.64; Ni -1.60 -1.58 -2.72; Ni 1.61 -1.58 -2.72; Ni 0.00 2.23 -2.81; Si -3.29 0.44 1.58; Si 3.29 0.44 1.58; Si 0.00 -3.22 -2.05; Si 0.00 -3.78 1.13; Ni 0.00 -2.82 3.15; Si -3.33 -0.08 -2.62; Si 3.34 -0.08 -2.62; Si -1.65 -1.31 3.84; Si 1.66 -1.31 3.84; Ni -1.73 0.62 -4.21; Ni 1.74 0.62 -4.22; Si 0.01 0.56 4.63; Si -3.29 -3.27 1.01; Si 3.30 -3.27 1.01; Si -1.63 3.16 3.18; Si 1.63 3.16 3.18; Si -3.26 -3.13 -1.96; Si 3.26 -3.13 -1.96; Si 0.00 4.82 1.05; Si 0.00 4.50 -2.02; Ni -3.39 2.20 -2.90; Ni 3.40 2.20 -2.90; Ni -1.73 4.73 -0.48; Ni 1.74 4.73 -0.48; Si -5.00 -0.58 -0.57; Si 5.00 -0.58 -0.57; Ni 0.00 -3.12 -4.27; Ni -4.86 -1.39 1.64; Ni 4.86 -1.39 1.64; Ni -3.37 -2.85 3.23; Ni 3.38 -2.85 3.23; Si -1.69 2.88 -4.39; Si -1.66 -1.60 -5.02; Si 1.68 -5.10 -1.30; Si 1.69 2.87 -4.41; Si -1.67 -5.10 -1.30; Si 1.66 -1.60 -5.02; Si -3.29 0.61 4.50; Si 3.29 0.61 4.50; Ni -1.88 -5.23 0.95; Ni 1.89 -5.23 0.95; Si -1.68 -4.40 3.12; Si 1.69 -4.40 3.12; Ni 0.01 -1.64 5.44; Si 0.01 0.33 -5.75; Ni 0.00 4.77 3.23; Ni -4.98 -1.65 -2.78; Ni 4.99 -1.65 -2.78; Ni -5.06 0.84 3.02; Ni 5.07 0.84 3.02; Ni -1.67 2.10 5.36; Ni 1.67 2.10 5.36; Ni 0.01 -5.41 -2.87; Ni 0.00 4.42 -4.26; Ni -3.30 -3.13 -4.25; Ni 3.30 -3.12 -4.25; Si 0.00 3.67 5.22; Si 0.00 -3.91 5.15; Si -4.99 -1.30 3.92; Si 5.00 -1.29 3.92; Ni -3.31 -1.59 5.44; Ni 3.32 -1.59 5.44; Ni -5.03 0.56 -4.20; Ni 5.03 0.56 -4.19; Ni 0.00 -6.56 -0.58; Si -1.65 -4.73 -4.43; Si 1.65 -4.74 -4.44; Si -3.37 0.30 -5.78; Si 3.37 0.30 -5.78; Ni 0.00 -1.89 -6.60; Ni 0.00 0.61 6.85; Ni -1.68 1.82 -6.51; Ni 1.69 1.82 -6.55; Si -3.33 3.67 5.19; Si 3.34 3.67 5.19; Si 0.01 3.38 -6.36; Si -1.66 -0.97 6.98; Si 1.67 -0.98 7.00; Si -5.00 -1.65 -5.04; Si 5.01 -1.64 -5.04; Si 0.00 -7.32 1.50; Ni -3.33 0.61 6.81; Ni 3.33 0.61 6.81; Si 0.01 -4.16 -6.38; Ni -3.31 -1.90 -6.60; Ni 3.34 -1.90 -6.60; Ni -1.66 -3.24 6.76; Ni 1.67 -3.24 6.76; Ni -1.69 -5.46 5.33; Ni 1.70 -5.46 5.33; Si 0.00 7.45 -2.58; Si -3.36 3.39 -6.37; Si 3.36 3.39 -6.37; Ni 0.01 0.31 -8.02; Ni 0.00 5.95 5.45; Si -1.67 2.13 7.62; Si 1.68 2.12 7.62; Ni -1.68 4.33 6.78; Ni 1.68 4.33 6.78; Si 0.00 -6.96 4.59; Ni 5.04 1.80 -6.52; Si 1.67 -1.26 -8.17; Ni -5.02 1.80 -6.57; Si -1.66 -1.26 -8.23; Si 5.01 -0.96 6.97; Si -5.00 -0.97 6.98; Ni 0.00 5.64 -6.60; Ni 3.35 0.30 -8.04; Ni -3.35 0.30 -8.04; Ni -1.67 -3.51 -7.92; Ni 1.67 -3.55 -7.92; Si 0.01 -0.41 8.95; Ni 1.68 4.01 -7.91; Si 0.01 -3.51 8.33; Ni -1.67 4.04 -7.91; Si -1.67 1.84 -8.73; Si 1.68 1.80 -8.85; Si 0.01 4.06 8.33; Si 0.01 -7.28 -5.77; Ni 0.00 1.85 9.18; Ni -1.66 -2.00 9.08; Si -1.67 -5.44 7.59; Ni 1.67 -2.00 9.13; Si 1.68 -5.45 7.59; Si -3.34 -0.41 8.93; Si 3.34 -0.41 8.93; Si -3.33 -3.51 8.33; Si 3.34 -3.51 8.33; Si -5.01 -1.27 -8.16; Si 5.02 -1.27 -8.22; Ni 0.00 -6.95 6.83; Ni -3.34 1.85 9.17; Ni 3.36 1.85 9.17; Si 0.01 3.73 -9.46; Si 0.01 -3.82 -9.47; Si 5.02 1.84 -8.74; Si 0.00 -0.75 -10.22; Si -5.01 1.80 -8.87; Ni -0.12 1.56 -10.34; Ni 1.68 -2.32 -10.14; Ni 1.68 0.22 10.48; Ni -1.67 0.25 10.49; Ni -1.67 -2.36 -10.27; Si -3.34 3.73 -9.46; Si 3.35 3.73 -9.46; Si -3.33 -0.75 -10.22; Ni -1.67 5.57 9.08; Si 3.36 -0.75 -10.22; Ni 0.00 -5.71 9.16; Ni 1.68 5.57 9.12; Ni 0.01 -7.26 -8.03; Ni -3.21 1.56 -10.35; Ni 3.48 1.56 -10.35; Si 1.68 2.51 10.73; Ni 0.01 -3.49 10.59; Si -1.67 2.51 10.79; Ni 0.01 4.07 10.60; Si 0.01 7.14 8.94; Ni 1.68 5.24 -10.14; Si -1.67 -1.95 11.31; Ni -5.01 0.21 10.48; Ni 5.02 0.25 10.48; Ni -1.67 5.20 -10.27; Ni -3.34 -3.49 10.60; Ni 3.34 -3.49 10.60; Si 1.68 -1.99 11.43; Ni -0.12 -5.99 -10.34; Si 1.67 -5.06 10.73; Si 1.68 1.89 -11.74; Si -1.66 -5.06 10.79; Si 0.01 -0.05 12.03; Si -1.67 2.56 -11.84; Si 0.00 6.81 -10.22; Ni 0.27 -3.75 -11.70; Ni 0.27 3.81 -11.70; Ni 0.27 0.03 -12.39; Si -1.67 -1.22 -12.25; Si -3.34 -0.05 12.03; Si 3.35 -0.05 12.03; Si 1.68 -1.89 -12.35; Ni 3.09 -3.75 -11.70; Ni 3.09 3.81 -11.70; Si -1.67 5.61 11.30; Ni 3.09 0.03 -12.39; Si 1.68 5.57 11.43; Ni 1.68 1.46 12.70; Ni -3.60 0.03 -12.39; Si -5.01 1.89 -11.74; Si -1.67 -5.00 -11.84; Ni -1.67 1.42 12.83; Ni -0.12 -2.22 12.91; Si 0.00 3.03 12.79; Si 5.02 -1.22 -12.25; Si -5.01 -1.89 -12.35; Ni -3.21 -2.21 12.91; Ni 3.48 -2.22 12.91; Si -3.33 3.03 12.79; Si 3.36 3.03 12.79; Si 0.00 -4.53 12.79; Ni -5.01 1.46 12.70; Ni 5.02 1.42 12.83; Ni -6.42 0.03 -12.39; Ni -0.12 5.34 12.91; Si 0.01 7.51 12.03"}, "run_times": ["relaxations with the learned potential PET-MAD, which propose the guest's sites, 4 runs (96 to 224 atoms): 322 to 970 s each on 16 vCPUs (AMD EPYC, Intel Xeon).", "r²SCAN relaxation, 12 runs (96 to 97 atoms): 143 to 383 s each on 8 vCPUs (AMD EPYC).", "r²SCAN single point, with a search for lower electronic states, in the DFT code, 3 runs (96 to 97 atoms): 535 to 749 s each on 8 vCPUs (AMD EPYC, AMD EPYC 9755).", "PBEsol stresses of the perfect crystal, for its lattice, in the DFT code (8 atoms): 54 s on 16 vCPUs (AMD EPYC).", "PBEsol single point, with a search for lower electronic states, in the DFT code, 2 runs (96 to 97 atoms): 298 to 319 s each on 8 vCPUs (AMD EPYC).", "RPBE stresses of the perfect crystal, for its lattice, in the DFT code (8 atoms): 49 s on 16 vCPUs (AMD EPYC).", "RPBE single point, with a search for lower electronic states, in the DFT code, 2 runs (96 to 97 atoms): 357 to 375 s each on 8 vCPUs (AMD EPYC).", "r²SCAN relaxation (224 atoms): 247 s on 16 vCPUs (AMD EPYC).", "r²SCAN relaxation, 16 runs (224 to 225 atoms): 12 to 22 s each on one H200.", "r²SCAN single point, with a search for lower electronic states, in the DFT code, 7 runs (224 to 225 atoms): 52 to 102 s each on one H200.", "r²SCAN relaxation, 21 runs (224 to 225 atoms): 14 to 42 s each on one H100.", "r²SCAN single point, with a search for lower electronic states, in the DFT code, 3 runs (225 atoms): 59 to 103 s each on one H100.", "PBEsol single point, with a search for lower electronic states, in the DFT code, 3 runs (225 atoms): 42 to 62 s each on one H100.", "PBEsol single point, with a search for lower electronic states, in the DFT code, 2 runs (224 atoms): 34 to 56 s each on one H200.", "RPBE single point, with a search for lower electronic states, in the DFT code, 3 runs (225 atoms): 40 to 61 s each on one H100.", "RPBE single point, with a search for lower electronic states, in the DFT code, 2 runs (224 atoms): 36 to 55 s each on one H200."]}